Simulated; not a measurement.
{"title": "The residual resistivity of IrAl (CsCl type) with Mg on sites of Al, 25.0 for each 100 of all its sites, which is 50% of its Al sites", "composition, at.%": {"Ir": 50.0, "Al": 25.0, "Mg": 25.0}, "the perfect crystal": "IrAl (CsCl type), Pm-3m (221)", "series": ["The residual resistivity of IrAl (CsCl type) with Mg on sites of Al", "The residual resistivity of IrAl (CsCl type) with defects, about 25 for each 100 of all the crystal's sites", "The residual resistivity of aluminides with Mg on sites of Al, about 25 for each 100 of all the crystal's sites"], "method": "The Kubo–Greenwood formula, summed by our own script on the levels and velocities of plane-wave PAW DFT in VASP 6.6.1, in r²SCAN, PBEsol and LDA, all on structures that PBEsol relaxed at 400 eV on 2×2×2 k-points. Each method has one self-consistent run on each cell, on 8 other inequivalent k-points, at 400 eV, with a Gaussian smearing of 0.1 eV and the PBE PAW datasets Mg, Al and Ir. The runs have no spin, and no moments were tried. A periodic cell conducts perfectly by itself, so each one's conductivity, as a mean over directions, was summed with an added scattering rate η of 0.1 to 0.5 eV (a Lorentzian's half width), and fitted to 1/(ρ + aη) + cη. The result is the cells' mean ρ, and the extrapolation is our own. The atoms are at rest, so it leaves out phonons, as well as grain boundaries, surfaces, spin–orbit coupling and localisation beyond the cell.", "structures found by": "Three supercells of different shapes each had 106 Ir and 106 Al sites. In each, 53 random Al atoms were replaced by Mg. Each cell was shaken and relaxed on the learned potential PET-MAD, and PBEsol then relaxed its atoms and its cell. The disorder is frozen in, and wasn't annealed. We didn't calculate whether the crystal would hold so much, or would hold it in this form, so a real film may instead have other defects, clusters or a second phase.", "our tests": "We compared about 680 of our results with about 3 defects for each 100 sites, in PBEsol, with the dilute limit by another method and program, which they needn't match exactly. In hosts with ample carriers, about 530 defects with no spin gave a median of 0.99 times that limit, with four fifths between 0.78 and 1.22 times, and all between 0.3 and 2.5. Another 70 weak scatterers, whose limit is under 5 µΩ·cm, gave 0.8 to 2.3 times, and 34 that were run with spin 0.2 to 1.9. In semimetals and other hosts with few carriers, 46 gave 0.1 to 3.3 times. That leaves out the cases that we call unresolved and ten whose guests lay in another place, and no larger amount was compared. The functionals share these errors, so their spread is no bound on them.", "lab check": "This method narrowly passed its lab check on crystals. r²SCAN (or PBEsol, for three with moments) was off by a factor of 1.32 on average, where our limit for passing is 1.35, against the measured residual resistivities of 21 crystals with 2 to 26% of vacancies or solutes. It gave 0.6 to 1.3 times the measured value, but 3.5 times for one nitride whose perfect crystal is unstable. It put in the right order all ten pairs that differ only in amount, and whose measured values differ by over 20%. None had interstitials or exchanged atoms, and none was of NiAl, TiN, Ru, Mo, Rh or Ir.", "doubts": ["Spin–orbit coupling, which these values lack, raised the resistivity of a lone defect of their sort by 16% in our other runs.", "Some of these results are doubtful; see the notes after them."], "results": {"r²SCAN": {"the residual resistivity, in µΩ·cm": 5.8, "the same from each cell alone, µΩ·cm": [6.1, 5.3, 5.9], "the same from η of 0.2 to 0.6 eV, µΩ·cm": 6.7, "the same for the perfect crystal, which should give zero, µΩ·cm": 1.2, "states at the Fermi level, per eV and atom": 0.22, "the perfect crystal's states there": 0.18}, "PBEsol": {"the residual resistivity, in µΩ·cm": 5.8, "the same from each cell alone, µΩ·cm": [6.0, 5.5, 5.8], "the same from η of 0.2 to 0.6 eV, µΩ·cm": 6.9, "the same for the perfect crystal, which should give zero, µΩ·cm": 2.0, "states at the Fermi level, per eV and atom": 0.25, "the perfect crystal's states there": 0.19}, "LDA": {"the residual resistivity, in µΩ·cm": 5.7, "the same from each cell alone, µΩ·cm": [5.9, 5.5, 5.8], "the same from η of 0.2 to 0.6 eV, µΩ·cm": 6.9, "the same for the perfect crystal, which should give zero, µΩ·cm": 2.2, "states at the Fermi level, per eV and atom": 0.25, "the perfect crystal's states there": 0.19}}, "the methods' range, as % of their mean": 2, "the resistivity over the number of defects for each 100 of all the sites, µΩ·cm": {"r²SCAN": 0.23, "PBEsol": 0.23, "LDA": 0.23}, "the relaxed cells, in PBEsol": {"density, g/cm³": 13.0, "the perfect crystal's density, g/cm³": 13.6, "swelling over the perfect crystal with as many sites, % by volume (unsure by 0.5 points or more)": 4.0, "the largest principal strain of any cell against the perfect crystal, at equal volumes, % (unsure by up to 2 points)": 0.2, "rms move of the atoms from their sites, Å": 0.06, "shortest and typical distance from an atom of the first element to the nearest of the second, Å": {"Al–Al": [3.0, 3.04], "Al–Mg": [2.98, 3.01], "Al–Ir": [2.53, 2.56], "Mg–Mg": [2.94, 2.99], "Mg–Ir": [2.59, 2.62], "Ir–Ir": [2.85, 2.94]}}, "the first cell": {"vectors, Å": [[0.001, -12.109, 6.062], [3.037, -6.05, -12.114], [15.183, 3.024, 3.028]], "atoms, Å": [["Mg", 4.55, -16.65, -4.53], ["Mg", 4.54, -13.63, -4.54], ["Mg", 4.56, -10.62, -4.52], ["Mg", 4.55, -10.61, -1.52], ["Mg", 4.53, -10.61, 1.51], ["Mg", 4.58, -10.6, 4.54], ["Mg", 4.55, -7.56, 4.54], ["Mg", 4.54, -4.51, -1.52], ["Mg", 7.58, -10.61, -7.54], ["Mg", 4.57, -1.53, -1.53], ["Mg", 7.57, -16.64, -4.53], ["Mg", 7.56, -10.57, -4.54], ["Mg", 7.59, -10.57, -1.54], ["Mg", 7.57, -10.63, 4.57], ["Mg", 7.59, -7.57, -4.53], ["Mg", 7.59, -7.58, -1.52], ["Mg", 7.62, -7.53, 1.48], ["Mg", 7.58, -4.54, -7.59], ["Mg", 7.61, -4.54, 1.5], ["Mg", 7.56, -1.51, -1.5], ["Mg", 7.62, -1.54, 1.52], ["Mg", 10.63, -7.58, -7.58], ["Mg", 7.57, 1.48, 1.5], ["Mg", 10.64, -13.58, -1.48], ["Mg", 10.62, -10.63, -1.51], ["Mg", 10.65, -10.57, 4.56], ["Mg", 10.6, -7.53, 1.55], ["Mg", 10.63, -7.56, 4.55], ["Mg", 13.67, -13.63, -4.54], ["Mg", 10.64, -4.5, -4.54], ["Mg", 10.62, -4.55, 1.55], ["Mg", 10.65, -4.55, 4.56], ["Mg", 10.63, -1.53, -4.57], ["Mg", 10.62, -1.53, 1.56], ["Mg", 13.67, -7.57, -7.55], ["Mg", 10.62, 1.52, 1.51], ["Mg", 13.68, -13.63, -1.54], ["Mg", 13.68, -10.6, 4.55], ["Mg", 13.67, -7.55, -4.54], ["Mg", 13.67, -7.55, -1.54], ["Mg", 13.71, -4.55, -7.56], ["Mg", 13.64, -4.58, -4.52], ["Mg", 13.67, -4.57, -1.53], ["Mg", 16.74, -4.52, -7.57], ["Mg", 16.71, -13.63, -1.48], ["Mg", 1.48, -13.63, 1.5], ["Mg", 1.55, -10.56, -1.5], ["Mg", 1.54, -10.6, 1.48], ["Mg", 1.52, -7.57, -1.49], ["Mg", 1.51, -7.58, 1.49], ["Mg", 16.7, -1.51, -4.52], ["Mg", 1.52, -4.52, -4.57], ["Mg", 4.52, -7.55, -10.6], ["Al", 4.58, -10.59, -7.55], ["Al", 4.56, -13.6, -1.54], ["Al", 4.56, -7.58, -7.59], ["Al", 4.57, -7.58, -4.55], ["Al", 4.55, -7.54, -1.52], ["Al", 4.56, -7.58, 1.55], ["Al", 4.56, -4.54, -7.58], ["Al", 4.53, -4.54, -4.53], ["Al", 4.57, -4.55, 1.52], ["Al", 4.54, -13.61, 1.53], ["Al", 4.52, -1.51, 1.51], ["Al", 7.56, -13.62, -4.57], ["Al", 7.62, -13.62, -1.5], ["Al", 7.56, -10.56, 1.5], ["Al", 7.61, -7.57, -7.54], ["Al", 7.57, -7.59, 4.52], ["Al", 10.65, -13.63, -4.5], ["Al", 7.61, -4.57, -4.57], ["Al", 7.55, -4.54, -1.5], ["Al", 10.6, -10.57, -7.57], ["Al", 7.62, -13.63, 1.54], ["Al", 10.61, -10.6, -4.51], ["Al", 10.64, -10.6, 1.53], ["Al", 10.62, -7.54, -4.57], ["Al", 10.63, -7.61, -1.48], ["Al", 10.6, -4.53, -7.57], ["Al", 10.66, -4.53, -1.52], ["Al", 10.61, -1.49, -1.53], ["Al", 13.68, -10.59, -4.57], ["Al", 13.65, -10.57, -1.51], ["Al", 13.67, -10.58, 1.54], ["Al", 13.67, -7.56, 1.48], ["Al", 13.68, -7.59, 4.54], ["Al", 13.65, -7.55, 7.6], ["Al", 13.67, -4.54, 1.49], ["Al", 13.69, -4.54, 4.55], ["Al", 16.72, -10.59, -4.54], ["Al", 13.66, -1.54, -4.57], ["Al", 13.69, -1.51, -1.5], ["Al", 13.65, -1.53, 1.52], ["Al", 13.67, -1.49, 4.55], ["Al", 13.66, 1.51, 1.5], ["Al", 16.72, -10.62, -1.52], ["Al", 16.69, -10.6, 1.54], ["Al", 16.7, -7.58, -4.53], ["Al", 16.71, -7.57, -1.49], ["Al", 1.55, -10.59, 4.54], ["Al", 16.69, -4.52, -4.54], ["Al", 16.68, -4.51, -1.49], ["Al", 4.57, -13.62, -7.58], ["Al", 1.55, -4.57, -1.53], ["Al", 1.52, -4.54, 1.51], ["Al", 1.54, -1.52, -1.52], ["Ir", 3.03, -12.08, -9.07], ["Ir", 15.2, -9.08, 8.98], ["Ir", 3.01, -15.1, -6.13], ["Ir", 3.03, -15.09, -2.97], ["Ir", 2.99, -12.1, -6.11], ["Ir", 2.97, -12.15, -3.05], ["Ir", 3.06, -12.2, -0.04], ["Ir", 3.0, -12.14, 3.05], ["Ir", 3.06, -9.14, -9.04], ["Ir", 3.03, -9.06, -6.09], ["Ir", 3.03, -9.02, -3.1], ["Ir", 3.11, -9.01, 0.0], ["Ir", 3.0, -9.05, 3.05], ["Ir", 3.07, -6.08, -8.98], ["Ir", 3.09, -6.11, -6.04], ["Ir", 3.05, -6.07, -3.06], ["Ir", 3.05, -6.02, 0.03], ["Ir", 2.99, -6.02, 2.99], ["Ir", 3.12, -3.02, -6.07], ["Ir", 3.03, -3.03, -3.04], ["Ir", 3.0, -3.05, 0.03], ["Ir", 3.0, -0.03, -0.03], ["Ir", 6.03, -15.11, -6.08], ["Ir", 6.06, -15.1, -2.96], ["Ir", 6.03, -12.13, -6.09], ["Ir", 6.11, -12.19, -3.01], ["Ir", 6.1, -12.2, 0.01], ["Ir", 6.1, -12.14, 2.93], ["Ir", 6.06, -9.09, -9.09], ["Ir", 6.01, -9.02, -6.11], ["Ir", 6.0, -9.01, -3.03], ["Ir", 6.04, -9.05, 0.02], ["Ir", 6.1, -9.06, 3.0], ["Ir", 6.08, -8.99, 6.1], ["Ir", 6.07, -6.12, -9.02], ["Ir", 6.02, -6.04, -6.05], ["Ir", 6.05, -6.01, -3.06], ["Ir", 6.01, -6.05, -0.01], ["Ir", 6.06, -6.05, 3.03], ["Ir", 6.05, -3.02, -6.03], ["Ir", 6.1, -3.06, -3.12], ["Ir", 6.03, -3.06, 0.04], ["Ir", 5.99, -3.04, 3.03], ["Ir", 6.02, -0.05, 0.05], ["Ir", 9.09, -15.08, -3.01], ["Ir", 9.18, -12.12, -6.03], ["Ir", 9.1, -12.15, -3.08], ["Ir", 9.05, -12.1, 0.05], ["Ir", 9.12, -12.11, 2.98], ["Ir", 9.15, -9.08, -6.05], ["Ir", 9.2, -9.04, -3.06], ["Ir", 9.15, -9.11, 0.03], ["Ir", 9.08, -9.12, 3.01], ["Ir", 9.04, -9.02, 6.06], ["Ir", 9.06, -6.09, -9.06], ["Ir", 9.09, -6.05, -6.05], ["Ir", 9.12, -6.02, -3.01], ["Ir", 9.15, -6.02, -0.1], ["Ir", 9.04, -6.05, 3.12], ["Ir", 9.04, -3.02, -6.06], ["Ir", 9.07, -3.05, -3.01], ["Ir", 9.16, -3.06, -0.1], ["Ir", 9.09, -3.07, 3.09], ["Ir", 9.16, -0.04, -0.04], ["Ir", 12.08, -15.13, -3.01], ["Ir", 12.08, -12.08, -6.02], ["Ir", 12.17, -12.04, -3.07], ["Ir", 12.21, -12.05, 0.06], ["Ir", 12.17, -12.13, 3.01], ["Ir", 12.11, -9.13, -5.99], ["Ir", 12.15, -9.1, -3.04], ["Ir", 12.18, -9.09, 0.02], ["Ir", 12.2, -9.07, 2.98], ["Ir", 12.24, -9.04, 6.07], ["Ir", 12.12, -6.01, -9.04], ["Ir", 12.08, -6.05, -6.05], ["Ir", 12.05, -6.09, -2.99], ["Ir", 12.15, -6.06, 0.01], ["Ir", 12.24, -6.06, 3.04], ["Ir", 12.23, -6.03, 6.09], ["Ir", 12.16, -3.03, -6.06], ["Ir", 12.15, -2.97, -2.96], ["Ir", 12.18, -3.01, -0.01], ["Ir", 12.26, -3.04, 3.05], ["Ir", 12.21, -0.06, 0.0], ["Ir", 12.25, -0.03, 3.01], ["Ir", 15.26, -15.13, -3.08], ["Ir", 15.2, -12.02, -3.04], ["Ir", 15.17, -12.03, 0.02], ["Ir", 15.13, -12.12, 2.98], ["Ir", 15.28, -9.11, -6.02], ["Ir", 15.24, -9.11, -3.02], ["Ir", 15.19, -9.11, -0.02], ["Ir", 15.14, -9.07, 2.96], ["Ir", 15.18, -9.05, 6.11], ["Ir", 15.3, -6.09, -6.02], ["Ir", 15.32, -6.06, -3.01], ["Ir", 15.19, -6.05, 0.0], ["Ir", 15.1, -6.05, 3.03], ["Ir", 15.15, -6.05, 6.09], ["Ir", 15.19, -3.03, -5.99], ["Ir", 15.19, -3.03, -3.01], ["Ir", 15.17, -3.0, 0.04], ["Ir", 15.16, -2.98, 3.04], ["Ir", 15.18, -0.03, 0.08], ["Ir", 15.21, -0.05, 2.99]]}, "notes_on_the_results": {"doubts": ["In LDA a higher range of η moves the value by over 20%.", "The perfect crystal should give zero, but gives 1.2 µΩ·cm in r²SCAN, 2.0 µΩ·cm in PBEsol and 2.2 µΩ·cm in LDA, as the fit can take low transitions between a crystal's own bands for scattering. So the method may not resolve this value, which could be much too high."]}, "run_times": ["relaxations with the learned potential PET-MAD, and not DFT, 4 runs (212 atoms): 17 to 33 s each on 4 vCPUs (AMD EPYC, Intel Xeon).", "PBEsol relaxation, in VASP, 4 runs (212 atoms): 726 to 1,281 s each on 32 vCPUs (AMD EPYC, Intel Xeon).", "r²SCAN single point with optical matrix elements, in VASP, 6 runs (212 atoms): 1,702 to 4,096 s each on 32 vCPUs (AMD EPYC).", "PBEsol single point with optical matrix elements, in VASP, 6 runs (212 atoms): 1,143 to 2,059 s each on 32 vCPUs (AMD EPYC).", "LDA single point with optical matrix elements, in VASP, 6 runs (212 atoms): 776 to 2,145 s each on 32 vCPUs (AMD EPYC, Intel Xeon)."]}